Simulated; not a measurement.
{"formula": "Ba2ZnSi3", "space_group": "Fmmm", "property": "electric field gradients and quadrupole couplings", "method": {"name": "r²SCAN", "program": "dft", "known_error": "In our tests on 74 crystals, 83 quadrupole couplings of various elements lay typically 10% from the measured ones, and within 25% four times in five, though small ones can be far off."}, "notes": ["The gradients are for atoms at rest. Vzz is the tensor's principal value of largest size. A coupling is the size of eQVzz/h, for the isotope's tabulated quadrupole moment Q (Stone, IAEA, INDC(NDS)-0833, 2021). A site's number counts its element's sites in the structure's order."], "caution": "Some of these results are doubtful; see the notes after them.", "structure": {"cell": {"a": 8.361, "b": 10.253, "c": 14.467}, "sites": [["Ba", "8f", 0.25, 0.25, 0.25], ["Ba", "8h", 0, 0.2428, 0], ["Zn", "8i", 0, 0, 0.334], ["Si", "8i", 0, 0, 0.1653], ["Si", "16n", 0.2492, 0, 0.0826]], "relaxed_in": "r²SCAN", "starting_structure": "a calculated one, made by putting other elements into a structure from the Materials Project or the Crystallography Open Database and relaxing it with the learned potential PET-OMat"}, "values": {"sites": {"Ba1": {"Vzz_1e21_V_per_m2": -3.74, "asymmetry": 0.12, "isotope": "137Ba", "quadrupole_coupling_size_MHz": 21.4, "highest_NQR_line_MHz": 10.7}, "Ba2": {"Vzz_1e21_V_per_m2": -4.46, "asymmetry": 0.06, "isotope": "137Ba", "quadrupole_coupling_size_MHz": 25.5, "highest_NQR_line_MHz": 12.7}, "Zn": {"Vzz_1e21_V_per_m2": 5.3, "asymmetry": 0.09, "Vzz_axis": "along b", "isotope": "67Zn", "quadrupole_coupling_size_MHz": 15.6, "highest_NQR_line_MHz": 4.68}, "Si1": {"Vzz_1e21_V_per_m2": 2.13, "asymmetry": 0.8}, "Si2": {"Vzz_1e21_V_per_m2": 2.13, "asymmetry": 0.68}}}, "ground_state": {"method": "r²SCAN", "program": "dft", "energy_above_hull_meV_per_atom": 0, "magnetic_order": "none"}, "notes_on_the_results": {"notes": ["At Ba1, Ba2, Si1 and Si2, a coarser mesh of k-points may change the gradient by up to a quarter, or by 0.04 × 10²¹ V/m² where it is small."]}, "run_times": {"this_property": ["r²SCAN single point with electric field gradients, 2 runs (12 atoms): 8 s (288 k-points) and 16 s (720 k-points) on 16 vCPUs (AMD EPYC)."]}}